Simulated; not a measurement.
{"step": "SiBr2* → SiBr* + Br*", "covered_by": "Si*, 24 in the cell, or 15.6 a nm²", "face": "NbSi₂(10-12)", "about": "Part of a network of reactions for the thermal atomic layer deposition of NbSi2 on itself. The slab was cut from the crystal at rev-vdW-DF2's lattice (a = 4.810, c = 6.607 Å), and is 7.6 Å thick, with its lowest 52% of atoms held and Si outermost. In rev-vdW-DF2 it had the lowest surface energy, by only 1 to 3%, of 24 endings of 6 low-index faces that aren't polar, each in its smallest cell, at chemical potentials midway between those of the film's equilibria with its two neighbouring solids. In rev-vdW-DF2's tests of this slab with Cl, CO and an adatom, a finer k-mesh than the energies' moved an energy of adsorption by up to 0.006 eV (0.5%), a wider cell (where the site was the same) by 0.01 eV (1.0%), and more held layers by 0.03 eV (2.5%), where the percentages are of those energies' mean size.", "method": "Plane-wave PAW DFT in our DFT code. rev-vdW-DF2 made the structures and vibrations, from starts that learned potentials proposed, and r²SCAN+rVV10, optB88-vdW and RPBE are single points on those structures. optB88-vdW is close kin to rev-vdW-DF2, so their agreement shows little. RPBE has no dispersion, so it binds large fragments too weakly, to the slab and to each other. A star marks what is adsorbed. Energies are electronic, with no zero-point energy unless they say so. PET-MAD ran with D3 dispersion. The slab is Nb27Si60, with its lowest 45 atoms held, in a cell of 1.53 nm² by 27.5 Å, with a dipole correction. Its k-mesh is 2×2 shifted for structures and 3×3 shifted for energies, which are extrapolated from a Gaussian smearing of 0.2 eV. Each energy had a search for lower electronic states. rev-vdW-DF2's also tested for a magnet, and the other methods have spin only where it found one. In a bond or a structure the slab's atoms are marked (s) and the layer's (l), and z is from the slab's highest atom under the layer alone. Atoms count as bonded within 1.22 times the sum of their covalent radii plus 0.1 Å, and hollows of different stacking aren't told apart. Wavenumbers are with the slab held still, so by the reduced mass the stretch of a bond to one of its atoms is too low, by up to about half where that atom is much the lighter. The layer is held still too, so the stretch of a heavy atom's bond to one of its light atoms can be several times too low. The layer serves as the surface. Its atoms stay near their places in the lowest arrangement found in which all touch the slab, and none of the slab's moves by over about 1.8 Å. Each energy is taken against that layer alone. Whatever the equation names is added to the whole layer. Whether such a layer would form, or last at a process's temperature, isn't tested here. Each reactant and product is at its lowest found, in a cell of its own with the whole layer.", "the_layer_alone_in_rev-vdW-DF2": {"copies_by_their_bonds": {"Si to 1 Nb and 1 Si": 9, "Si to 1 Si": 5, "Si to 1 Nb and 3 Si": 3, "Si to 2 Nb and 1 Si": 2, "Si to 2 Nb and 2 Si": 2, "Si to 2 Nb and 4 Si": 1, "Si to 1 Nb and 2 Si": 1, "Si to 2 Si": 1}, "contacts_of_bonding_length_between_copies": {"Si–Si": 39}, "it_rebuilds_the_face": "It moves atoms of the slab by up to about 0.9 Å."}, "search": "The learned potential PET-MAD began 18 scans and 40 guesses with the bonds half made, and refined the lowest. DFT tried 1 of its lowest paths, and a lower one may exist. Moves between sites are taken to be faster than the step.", "known_errors": ["Against 15 barriers of small molecules on Ru, Rh, Ir and NiAl, derived from measurements (three are those of functionals that match molecular beams, one of them RPBE), the mean absolute error was 0.41 eV (46% of the mean size) in rev-vdW-DF2, 0.50 (55%) in r²SCAN+rVV10, 0.35 (39%) in optB88-vdW and 0.16 (18%) in RPBE. On average rev-vdW-DF2 put the 7 from the gas 0.56 eV (77%) too low, the 5 splittings on the surface 0.29 eV (31%) too low and the 3 recombinations 0.28 eV (22%) too high. In rev-vdW-DF2, 29 differences between them of over 0.2 eV (0.87 on average) were 58% off, and 86% had the right sign. So rev-vdW-DF2 missed our pass mark (0.2 eV and 25%, with differences under 50% off and 85% right in sign). RPBE met it. Trends between faces are barely tested. No measured case had a halogen, a precursor or a large ligand, or was on Mo or a silicide.", "That check is of clean faces. Among spectators only two values were checked, water's binding among O on Ru and CO's barrier to burning among O on Rh (with 0.44 of a layer, against the measured 0.5), and the mean absolute error was 0.18 eV (20% of the mean size) in rev-vdW-DF2, 0.33 (37%) in r²SCAN+rVV10, 0.18 (21%) in optB88-vdW and 0.27 (30%) in RPBE. These are too few for a pass.", "A lower arrangement may exist. A fragment that is no step's reactant has seldom had such a start.", "Of 161 random states and tops on covered faces, a search twice as long from another seed found one lower by over 0.1 eV for 29 (18%), by 1.12 eV at most, and only a higher one for 25. It found one for 1 of the 2 that had none.", "In 14 random cases with no spin in the narrower cells, VASP's r²SCAN+rVV10 gave the saddles' heights over their two ends within 0.008 eV of this program's on average (1.0% of their mean size), and 0.04 eV at worst."], "outcome": "The top is a saddle that was converged on DFT's forces, with a negative curvature along its mode. DFT relaxations from its two sides gave the structures before and after it. Those could stop at 0.05 eV/Å, so either may be a shelf and no true minimum.", "top_above_the_reactants_eV": {"covered": {"rev-vdW-DF2": 0.36, "r²SCAN+rVV10": 0.47, "optB88-vdW": 0.06, "RPBE": 0.61, "range": "0.55 eV, 147% of their mean size (0.41 eV without RPBE)"}, "clean": {"rev-vdW-DF2": 0.06, "r²SCAN+rVV10": 0.1, "optB88-vdW": 0.07, "RPBE": 0.12}}, "top_above_the_free_molecule_eV": {"covered": {"rev-vdW-DF2": -2.18, "r²SCAN+rVV10": -2.49, "optB88-vdW": -2.56, "RPBE": -1.15, "range": "1.41 eV, 67% of their mean size (0.38 eV without RPBE)", "signs": "agree"}, "clean": {"rev-vdW-DF2": -2.05, "r²SCAN+rVV10": -2.28, "optB88-vdW": -1.96, "RPBE": -1.16}}, "top_above_the_products_eV": {"covered": {"rev-vdW-DF2": 0.62, "r²SCAN+rVV10": 0.91, "optB88-vdW": 0.12, "RPBE": 0.9, "range": "0.79 eV, 124% of their mean size (0.79 eV without RPBE)"}, "clean": {"rev-vdW-DF2": 1.05, "r²SCAN+rVV10": 1.19, "optB88-vdW": 0.99, "RPBE": 1.06}}, "reaction_energy_eV": {"covered": {"rev-vdW-DF2": -0.26, "r²SCAN+rVV10": -0.45, "optB88-vdW": -0.06, "RPBE": -0.3, "range": "0.39 eV, 146% of their mean size (0.39 eV without RPBE)", "signs": "agree"}, "clean": {"rev-vdW-DF2": -0.99, "r²SCAN+rVV10": -1.1, "optB88-vdW": -0.92, "RPBE": -0.93}}, "rise_of_the_top_from_the_clean_face_eV": {"rev-vdW-DF2": -0.13, "r²SCAN+rVV10": -0.21, "optB88-vdW": -0.6, "RPBE": 0.01, "range": "0.61 eV, 257% of their mean size (0.47 eV without RPBE)", "signs": "too near zero to tell"}, "rates": {"about": "By transition-state theory, at kT/h over the highest in free energy of the top and the two sides, with no tunnelling, diffusion or count of equivalent paths. Where two fragments meet, a constant is per site, and is to be multiplied by both coverages. The adsorbate's atoms vibrate harmonically on a rigid slab, with imaginary modes and those under 50 cm⁻¹ raised to that, which understates the entropy of what is loosely bound. They leave out the layer's own vibrations and the entropy of its arrangements.", "°C": [200, 300, 400], "forward": {"rev-vdW-DF2_zero_point_change_to_the_top_eV": -0.02, "rev-vdW-DF2_prefactor_over_the_top_at_300_°C_per_s": "5.0e+12", "log10_rate_constant_per_s": {"rev-vdW-DF2": [9.1, 9.7, 10.2], "r²SCAN+rVV10": [8.0, 8.8, 9.4], "optB88-vdW": [12.3, 12.4, 12.4], "RPBE": [6.5, 7.6, 8.4], "range": [5.8, 4.8, 4.0], "range_without_RPBE": [4.3, 3.6, 3.0]}}, "backward": {"rev-vdW-DF2_zero_point_change_to_the_top_eV": -0.02, "rev-vdW-DF2_prefactor_over_the_top_at_300_°C_per_s": "5.8e+12", "log10_rate_constant_per_s": {"rev-vdW-DF2": [6.3, 7.5, 8.3], "r²SCAN+rVV10": [3.2, 4.9, 6.1], "optB88-vdW": [11.6, 11.9, 12.0], "RPBE": [3.3, 5.0, 6.2], "range": [8.4, 7.0, 5.9], "range_without_RPBE": [8.4, 7.0, 5.9]}}, "from_the_gas": {"about": "Of an ideal gas that is trapped at every collision, and then either leaves or takes this step, on 15 sites a nm².", "collisions_per_site_and_s_at_10_Pa": [5900.0, 5400.0, 4900.0], "log10_chance_per_collision": {"rev-vdW-DF2": [0.0, 0.0, 0.0], "r²SCAN+rVV10": [0.0, 0.0, 0.0], "optB88-vdW": [0.0, 0.0, 0.0], "RPBE": [0.0, 0.0, 0.0], "range": [0.0, 0.0, 0.0], "range_without_RPBE": [0.0, 0.0, 0.0]}}}, "in_rev-vdW-DF2": {"apart": {"SiBr2*": "Si to 2 Si", "Br*": "Br to 1 Si", "SiBr*": "Si to 3 Si"}, "along_the_path": {"before": {"eV_against_the_top_on_the_structures_mesh": -0.18, "parting_Si2–Br3_Å": 2.3, "bonded": "Si to 2 Si"}, "top": {"eV_against_the_top_on_the_structures_mesh": 0.0, "parting_Si2–Br3_Å": 2.98, "bonded": "Si to 2 Si; Br to 1 Si"}, "after": {"eV_against_the_top_on_the_structures_mesh": -0.61, "parting_Si2–Br3_Å": 4.68, "bonded": "Si to 3 Si; Br to 1 Si"}}, "at_the_top": {"bonds_to_the_slab_Å": {"Si2–Si(l)": [2.4, 2.4], "Br3–Si(l)": [2.39]}, "own_bonds_Å": {"Br1–Si2": 2.25}, "bader_charge_e": -0.57, "bader_charges_e": {"Br1": -0.62, "Si2": 0.61, "Br3": -0.56}, "work_function_eV": {"the_layer_alone": 4.73, "with_it": 4.91}, "wavenumbers_cm-1": "104i 41 44 57 69 105 163 330 408", "structure_Å": "Br1 0.00 0.00 5.36; Si2 -0.70 0.62 3.31; Br3 -1.69 3.16 4.52; Si(l) -2.92 0.11 2.59; Si(l) 1.08 1.38 1.89; Si(l) -2.58 4.22 2.57"}}, "doubts": ["Some of these results are doubtful; see the notes after them."], "notes_on_the_results": {"doubts": ["SiBr2* moves distant atoms of the slab or the layer by up to 0.92 Å, so its energy may include a change of the face itself.", "In rev-vdW-DF2 1 of 5 starts of SiBr2* didn't stay as they were. The lowest of those moved an atom of the surface by 1.9 Å, 0.09 eV above the given state.", "Br* moves distant atoms of the slab or the layer by up to 0.7 Å, so its energy may include a change of the face itself.", "In rev-vdW-DF2 1 of 4 starts of Br* didn't stay as they were. The lowest of those moved an atom of the surface by 1.9 Å, 0.08 eV above the given state.", "SiBr* moves an atom of the slab or the layer by 1.18 Å, so it doesn't simply lie on the face as that was cut.", "In rev-vdW-DF2 1 of 4 starts of SiBr* didn't stay as they were. The lowest of those moved an atom of the surface by 1.7 Å, 0.47 eV below the given state, which may be short-lived.", "The top moves distant atoms of the slab or the layer by up to 1.22 Å, so its energy may include a change of the face itself.", "The layer itself may not last. In rev-vdW-DF2 a structure of it in which a copy rose out of contact with the slab lay 0.68 eV lower, and was set aside."]}, "run_times": ["a search for a fragment's layers with the learned potential PET-MAD (120 atoms): 4,608 s on 16 vCPUs (AMD EPYC).", "anneals by molecular dynamics, and relaxations with a learned potential, and not DFT (111 atoms): 106 s on one shared H100.", "relaxations with a learned potential, and not DFT (111 atoms): 2 s on one shared H100.", "rev-vdW-DF2 relaxation of a slab in our DFT code, 8 runs (111 atoms): 88 to 147 s each on 16 vCPUs (AMD EPYC).", "rev-vdW-DF2 single point on a slab in our DFT code, with a search for lower electronic states, 4 runs (111 to 114 atoms): 32 to 830 s each on 16 vCPUs (AMD EPYC, Intel Xeon).", "a search for a fragment's poses with the learned potential PET-MAD (114 atoms): 987 s on 16 vCPUs (Intel Xeon).", "a search for a step's saddles with the learned potential PET-MAD (114 atoms): 1,857 s on 16 vCPUs (Intel Xeon).", "rev-vdW-DF2 search for a saddle and its ends in our DFT code, with the learned potential PET-MAD choosing the steps (114 atoms): 427 s on 16 vCPUs (AMD EPYC).", "r²SCAN+rVV10 single point on a slab in our DFT code, with a search for lower electronic states, 2 runs (111 to 114 atoms): 266 to 578 s each on 16 vCPUs (AMD EPYC, Intel Xeon).", "optB88-vdW single point on a slab in our DFT code, with a search for lower electronic states, 2 runs (111 to 114 atoms): 55 to 296 s each on 16 vCPUs (AMD EPYC, Intel Xeon).", "RPBE single point on a slab in our DFT code, with a search for lower electronic states, 2 runs (111 to 114 atoms): 40 to 99 s each on 16 vCPUs (AMD EPYC, Intel Xeon).", "rev-vdW-DF2 force constants of an adsorbate by finite differences in our DFT code (114 atoms): 254 s on 16 vCPUs (AMD EPYC)."]}